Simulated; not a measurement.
{"material": "P4₂/n Zr₃Si(110) on R-3c Ti₂O₃(01-12)", "family": "joints between two conductors", "design": {"substrate": "Ti2O3", "film": "Zr3Si", "fit": 1}, "method": "One abrupt interface between two stoichiometric slabs in vacuum, at 0 K, with the film strained to the substrate. Indices are on the axes of each space group's standard setting. Each crystal was relaxed beforehand in r²SCAN+rVV10 in VASP. The learned potential PET-MAD ranked its faces and endings, and with D3 chose the arrangement, and but for magnetic metals and some other magnets set the film's thinning and inner displacements and each slab's far face, which DFT holds as they are. r²SCAN+rVV10 in our DFT code (PAW, 480 eV, dipole correction) relaxed up to 6 Å on each side of the interface, and the same atoms of each slab alone, for up to three pairs of endings. The values are those of the pair with the highest work of separation less the cost of its two cuts, which is the potential's less what the bare slabs gain in DFT.", "check_against_measurements": {"summary": "The works were compared with published values for 30 pairs. The 6 pairs of solid elements, whose values rest on estimated surface energies, were 0.27 J/m² off (root mean square), but the 24 of a metal on a carbide, nitride or boride, mostly measured as liquid drops and then raised by 28% (the median by which the solid metals' calculated surface energies exceed their liquids' measured surface tensions), were 1.3 J/m² too high on average, and their differences hardly beat predicting none (1.15 against 1.26 J/m²). The work functions of 41 faces, nearly all of elements, were 0.31 eV off, and 0.11 eV too low on average. Works between other compounds, and the distance, are unchecked. About a fifth of the library was added after this comparison: most of its magnets, ordered alloys and semimetals, every crystal of over 24 atoms, and those with Pr, Nd or a noble gas.", "properties": {"work of separation": {"bar": "missed, with an error in a change of 1.18 J/m², against a bar of 0.45 and 1.44 for predicting no change", "least_change_taken_as_resolved": "1.45 J/m²"}, "contact potential": {"bar": "missed, with an error in a change of 0.41 eV, against a bar of 0.30 and 0.82 for predicting no change", "least_change_taken_as_resolved": "0.45 eV"}}}, "warnings": ["Only those faces of Zr₃Si that have small cells were tried, so it may have one of lower energy.", "Nothing tests how far the two crystals would react in time, or whether this interface could be grown. Other faces, endings or oxygen contents can give very different values."], "caution": "Some of these results are doubtful; see the notes after them.", "substrate": {"formula": "Ti2O3", "space_group": "R-3c", "lattice_lengths_A": [5.09, 5.09, 13.769], "face": "(01-12)", "cells_in_the_ending": 1, "outer_planes_before_relaxing": "O₂, Ti₂ at 0.5 Å, O₂ at 1.2 Å, Ti₂ at 1.9 Å", "on_the_relaxed_bare_face": "each element's outermost atom lies at a depth of 0.0 Å for O and 0.5 Å for Ti", "bare_work_function_eV": 2.95}, "film": {"formula": "Zr3Si", "space_group": "P4_2/n", "lattice_lengths_A": [11.0, 11.0, 5.432], "face": "(110)", "cells_in_the_ending": 1, "outer_planes_before_relaxing": "Zr₄, Zr₄ at 0.5 Å, Zr₂ at 1.8 Å, Si₂ at 2.3 Å", "on_the_relaxed_bare_face": "each element's outermost atom lies at a depth of 0.0 Å for Zr and 2.2 Å for Si", "note": "The lattice lengths are the unstrained crystal's, and the bare levels the strained film's.", "bare_work_function_eV": 3.79}, "fit": "1 cell of Zr₃Si(110) on 3 of Ti₂O₃(01-12), with [001] along [01-1-1], in 83.2 Å² and 184 atoms; the film is strained by +0.3% and −1.8% in the plane and +0.6% along its normal", "values": {"work_of_separation_J_per_m2": 2.77, "shortest_distance_across_A": 2.18, "contact_potential_eV": 0.84}, "standard_errors": {"work_of_separation_J_per_m2": 0.14, "contact_potential_eV": 0.2, "shortest_distance_across_A": 0.04}, "definitions": {"work_of_separation_J_per_m2": "The energy to part the interface into two relaxed slabs, with the film still strained.", "shortest_distance_across_A": "The shortest distance between an atom of the substrate and one of the film.", "contact_potential_eV": "The film's work function less the substrate's, on the bare faces that join.", "standard_errors": "Rough allowances for tied endings, a field in a slab, charge in r²SCAN's bands or a semimetal's gap on the k-mesh. They aren't statistical, and leave out the method's own error."}, "search": ["the learned potential PET-MAD, with D3's dispersion, relaxed 30 placings of 3 pairs of endings, and has a work of separation of 2.89 J/m² for this one", "Ti₂O₃ ends, before relaxing and in one cell of its face, in O₂, Ti₂ at 0.5 Å, O₂ at 1.2 Å, Ti₂ at 1.9 Å", "Zr₃Si ends, before relaxing and in one cell of its face, in Zr₄, Zr₄ at 0.5 Å, Zr₂ at 1.8 Å, Si₂ at 2.3 Å"], "other_endings": ["in the same DFT with Zr₃Si ending in Zr₄, Zr₂Si₂ at 0.5 Å, Si₂ at 1.1 Å, Zr₂ at 1.6 Å, which ranks 0.33 J/m² behind: contact potential +0.44 eV and work of separation 2.49 J/m², with a bare work function of 3.39 eV for Zr₃Si and Zr–O nearest across (its joined cell's furthest atom, of Si, moved 1.46 Å; less sure, for a rearranged joined cell)", "in the same DFT with Zr₃Si ending in Zr₂, Si₂ at 0.5 Å, Zr₂Si₂ at 1.1 Å, Zr₄ at 1.6 Å, which ranks 0.70 J/m² behind: contact potential +0.61 eV and work of separation 2.07 J/m², with a bare work function of 3.56 eV for Zr₃Si and Si–O nearest across (its joined cell's furthest atom, of Si, moved 0.67 Å)", "another pair of endings ties with the first, in this ranking or in the potential's alone, so its values could have come first"], "bonding": "shortest distance across 2.18 Å (Zr–O, the film's atom first); contacts within 1.17 times their covalent radii and 0.7 Å of both atoms' shortest: Zr–O 19.2 per nm² at 2.18–2.53 Å, Zr–Ti 8.4 per nm² at 2.73–3.18 Å", "structure": {"cell_A": [[0.0, 5.45, 0.0], [-15.27, 0.0, 0.0], [0.0, 0.0, 43.2]], "symbols": "O O Ti Ti O O Ti Ti O O O O Ti Ti O O Ti Ti O O O O Ti Ti O O Ti Ti O O O O Ti Ti O O Ti Ti O O O O Ti Ti O O Ti Ti O O O O Ti Ti O O Ti Ti O O O O Ti Ti O O Ti Ti O O O O Ti Ti O O Ti Ti O O O O Ti Ti O O Ti Ti O O O O Ti Ti O O Ti Ti O O O O Ti Ti O O Ti Ti O O O O Ti Ti O O Ti Ti O O Zr Zr Si Si Zr Zr Si Si Zr Zr Zr Zr Zr Zr Zr Zr Si Si Zr Zr Si Si Zr Zr Zr Zr Zr Zr Zr Zr Zr Zr Zr Zr Si Si Zr Zr Si Si Zr Zr Zr Zr Zr Zr Zr Zr Si Si Zr Zr Si Si Zr Zr Zr Zr Zr Zr Zr Zr Zr Zr", "substrate_atoms": 120, "positions_from_the_learned_potential_A": [[-6.8, 0.83, 7.11], [-5.92, 3.56, 7.1], [-10.38, 5.26, 7.67], [-7.44, 2.54, 7.67], [-8.61, 4.1, 8.16], [-9.2, 1.38, 8.15], [-7.62, 0.23, 8.89], [-5.11, 2.96, 8.88], [-5.89, 4.77, 9.47], [-6.84, 2.05, 9.47], [-9.38, 2.86, 10.79], [-8.43, 0.14, 10.79], [-7.66, 1.97, 11.29], [-5.06, 4.69, 11.29], [-6.03, 0.87, 11.97], [-6.69, 3.59, 11.97], [-10.18, 2.5, 12.67], [-7.64, 5.22, 12.67], [-8.44, 1.62, 13.13], [-9.38, 4.34, 13.13], [-6.83, 5.22, 14.51], [-5.89, 2.5, 14.51], [-5.09, 4.34, 14.98], [-7.64, 1.62, 14.98], [-8.57, 3.25, 15.61], [-9.22, 0.5, 15.65], [-7.6, 4.83, 16.33], [-5.06, 2.13, 16.36], [-5.9, 3.91, 16.84], [-6.86, 1.29, 16.77], [-9.33, 2.2, 18.07], [-8.43, 4.88, 18.12], [-7.69, 1.29, 18.59], [-10.09, 3.96, 18.66], [-6.0, 0.14, 18.91], [-6.65, 2.78, 19.48], [-10.41, 1.72, 20.53], [-7.46, 4.6, 19.94], [-8.7, 0.74, 20.39], [-9.12, 3.4, 20.42], [-1.71, 0.83, 7.11], [-0.83, 3.56, 7.1], [-5.29, 5.26, 7.67], [-2.35, 2.54, 7.67], [-3.52, 4.1, 8.16], [-4.11, 1.38, 8.15], [-2.53, 0.23, 8.89], [-0.02, 2.96, 8.88], [-0.8, 4.77, 9.47], [-1.75, 2.05, 9.47], [-4.29, 2.86, 10.79], [-3.34, 0.14, 10.79], [-2.57, 1.97, 11.29], [-15.24, 4.69, 11.29], [-0.94, 0.87, 11.97], [-1.6, 3.59, 11.97], [-5.09, 2.5, 12.67], [-2.54, 5.22, 12.67], [-3.35, 1.62, 13.13], [-4.29, 4.34, 13.13], [-1.74, 5.22, 14.51], [-0.8, 2.5, 14.51], [-0.0, 4.34, 14.98], [-2.54, 1.62, 14.98], [-3.47, 3.26, 15.68], [-4.14, 0.5, 15.7], [-2.52, 4.9, 16.43], [-0.03, 2.14, 16.36], [-0.79, 3.98, 16.9], [-1.74, 1.26, 16.92], [-4.2, 2.12, 18.18], [-3.25, 4.83, 18.34], [-2.54, 1.23, 18.85], [-4.97, 3.95, 18.65], [-0.92, 0.03, 19.66], [-1.53, 2.82, 19.8], [-5.11, 1.51, 19.94], [-2.66, 4.52, 20.41], [-3.38, 1.0, 20.86], [-4.45, 3.56, 20.54], [-11.89, 0.83, 7.11], [-11.01, 3.56, 7.1], [-0.2, 5.26, 7.67], [-12.53, 2.54, 7.67], [-13.7, 4.1, 8.16], [-14.29, 1.38, 8.15], [-12.71, 0.23, 8.89], [-10.2, 2.96, 8.88], [-10.98, 4.77, 9.47], [-11.93, 2.05, 9.47], [-14.47, 2.86, 10.79], [-13.52, 0.14, 10.79], [-12.75, 1.97, 11.29], [-10.15, 4.69, 11.29], [-11.12, 0.87, 11.97], [-11.78, 3.59, 11.97], [0.0, 2.5, 12.67], [-12.73, 5.22, 12.67], [-13.53, 1.62, 13.13], [-14.47, 4.34, 13.13], [-11.92, 5.22, 14.51], [-10.98, 2.5, 14.51], [-10.18, 4.34, 14.98], [-12.73, 1.62, 14.98], [-13.68, 3.25, 15.65], [-14.32, 0.51, 15.68], [-12.71, 4.86, 16.38], [-10.16, 2.13, 16.34], [-10.96, 3.97, 16.86], [-11.9, 1.25, 16.79], [-14.32, 2.17, 18.1], [-13.53, 4.88, 18.27], [-12.65, 1.2, 18.63], [-15.22, 3.93, 18.68], [-11.05, 0.15, 19.25], [-11.66, 2.81, 19.35], [-15.09, 1.68, 19.89], [-12.5, 4.41, 20.12], [-13.37, 0.81, 20.66], [-14.27, 3.46, 20.47], [-10.72, 2.25, 36.09], [-3.08, 5.12, 36.1], [-13.03, 0.9, 35.79], [-5.39, 1.02, 35.79], [-13.42, 3.64, 35.21], [-5.79, 3.73, 35.21], [-8.53, 3.59, 35.15], [-0.9, 3.78, 35.15], [-7.93, 0.93, 34.78], [-0.3, 0.99, 34.77], [-10.76, 5.05, 34.64], [-3.13, 2.32, 34.64], [-10.22, 2.38, 33.08], [-2.58, 4.99, 33.08], [-13.03, 1.13, 33.01], [-5.4, 0.79, 33.01], [-12.43, 3.92, 32.62], [-4.8, 3.46, 32.62], [-7.51, 3.84, 32.59], [-15.15, 3.54, 32.59], [-7.92, 1.16, 31.97], [-0.29, 0.76, 31.97], [-10.31, 5.23, 31.44], [-2.67, 2.14, 31.43], [-13.51, 5.1, 30.26], [-5.88, 2.27, 30.26], [-11.96, 2.5, 30.18], [-4.33, 4.87, 30.19], [-1.41, 4.88, 29.76], [-9.04, 2.5, 29.76], [-15.13, 2.28, 29.69], [-7.49, 5.1, 29.7], [-3.06, 2.14, 28.49], [-10.69, 5.22, 28.49], [-5.43, 0.76, 28.0], [-13.07, 1.16, 28.0], [-5.84, 3.54, 27.36], [-13.46, 3.84, 27.36], [-0.93, 3.49, 27.34], [-8.57, 3.89, 27.34], [-0.33, 0.82, 26.92], [-7.95, 1.1, 26.92], [-3.14, 5.0, 26.85], [-10.78, 2.37, 26.9], [-2.59, 2.34, 25.25], [-10.21, 5.0, 25.3], [-5.41, 1.08, 25.2], [-13.06, 0.88, 25.24], [-4.79, 3.88, 24.8], [-12.47, 3.52, 24.82], [-15.2, 3.84, 24.73], [-7.54, 3.5, 24.69], [-0.28, 1.14, 24.12], [-7.92, 0.75, 24.07], [-2.65, 5.14, 23.54], [-10.38, 2.16, 23.65], [-5.85, 5.07, 22.43], [-13.57, 2.45, 22.36], [-4.35, 2.5, 22.5], [-12.06, 5.24, 22.73], [-9.24, 4.79, 22.13], [-1.53, 2.4, 22.12], [-7.55, 2.13, 21.64], [-15.1, 5.11, 21.81]], "relaxed_positions_A": [[-6.8, 0.83, 7.11], [-5.92, 3.56, 7.1], [-10.38, 5.26, 7.67], [-7.44, 2.54, 7.67], [-8.61, 4.1, 8.16], [-9.2, 1.38, 8.15], [-7.62, 0.23, 8.89], [-5.11, 2.96, 8.88], [-5.89, 4.77, 9.47], [-6.84, 2.05, 9.47], [-9.38, 2.86, 10.79], [-8.43, 0.14, 10.79], [-7.66, 1.97, 11.29], [-5.06, 4.69, 11.29], [-6.03, 0.87, 11.97], [-6.69, 3.59, 11.97], [-10.18, 2.5, 12.67], [-7.64, 5.22, 12.67], [-8.44, 1.62, 13.13], [-9.38, 4.34, 13.13], [-6.83, 5.22, 14.51], [-5.89, 2.5, 14.51], [-5.09, 4.34, 14.98], [-7.64, 1.62, 14.98], [-8.58, 3.25, 15.63], [-9.23, 0.51, 15.66], [-7.6, 4.84, 16.36], [-5.1, 2.14, 16.37], [-5.88, 3.93, 16.85], [-6.85, 1.28, 16.79], [-9.34, 2.2, 18.11], [-8.43, 4.88, 18.14], [-7.68, 1.31, 18.63], [-10.09, 3.99, 18.66], [-6.01, 0.13, 18.96], [-6.64, 2.76, 19.52], [-10.4, 1.75, 20.49], [-7.46, 4.62, 20.01], [-8.7, 0.77, 20.38], [-9.18, 3.48, 20.45], [-1.71, 0.83, 7.11], [-0.83, 3.56, 7.1], [-5.29, 5.26, 7.67], [-2.35, 2.54, 7.67], [-3.52, 4.1, 8.16], [-4.11, 1.38, 8.15], [-2.53, 0.23, 8.89], [-0.02, 2.96, 8.88], [-0.8, 4.77, 9.47], [-1.75, 2.05, 9.47], [-4.29, 2.86, 10.79], [-3.34, 0.14, 10.79], [-2.57, 1.97, 11.29], [-15.24, 4.69, 11.29], [-0.94, 0.87, 11.97], [-1.6, 3.59, 11.97], [-5.09, 2.5, 12.67], [-2.54, 5.22, 12.67], [-3.35, 1.62, 13.13], [-4.29, 4.34, 13.13], [-1.74, 5.22, 14.51], [-0.8, 2.5, 14.51], [0.0, 4.34, 14.98], [-2.54, 1.62, 14.98], [-3.48, 3.24, 15.68], [-4.14, 0.51, 15.68], [-2.56, 4.85, 16.42], [-0.0, 2.14, 16.37], [-0.82, 3.96, 16.85], [-1.73, 1.22, 16.83], [-4.23, 2.13, 18.21], [-3.24, 4.86, 18.27], [-2.5, 1.34, 18.68], [-4.97, 3.96, 18.76], [-0.99, 0.1, 19.59], [-1.65, 2.86, 19.79], [-5.05, 1.4, 20.09], [-2.85, 4.82, 20.42], [-4.13, 0.51, 21.65], [-4.31, 3.33, 20.58], [-11.89, 0.83, 7.11], [-11.01, 3.56, 7.1], [-0.2, 5.26, 7.67], [-12.53, 2.54, 7.67], [-13.7, 4.1, 8.16], [-14.29, 1.38, 8.15], [-12.71, 0.23, 8.89], [-10.2, 2.96, 8.88], [-10.98, 4.77, 9.47], [-11.93, 2.05, 9.47], [-14.47, 2.86, 10.79], [-13.52, 0.14, 10.79], [-12.75, 1.97, 11.29], [-10.15, 4.69, 11.29], [-11.12, 0.87, 11.97], [-11.78, 3.59, 11.97], [0.0, 2.5, 12.67], [-12.73, 5.22, 12.67], [-13.53, 1.62, 13.13], [-14.47, 4.34, 13.13], [-11.92, 5.22, 14.51], [-10.98, 2.5, 14.51], [-10.18, 4.34, 14.98], [-12.73, 1.62, 14.98], [-13.67, 3.26, 15.65], [-14.32, 0.51, 15.68], [-12.72, 4.87, 16.4], [-10.17, 2.13, 16.37], [-10.97, 3.97, 16.86], [-11.91, 1.26, 16.83], [-14.32, 2.21, 18.12], [-13.56, 4.91, 18.25], [-12.68, 1.23, 18.7], [-15.31, 3.96, 18.69], [-11.08, 0.15, 19.28], [-11.69, 2.86, 19.38], [-15.19, 1.77, 19.89], [-12.61, 4.45, 20.09], [-13.47, 0.85, 20.71], [-14.41, 3.55, 20.48], [-10.85, 2.39, 36.13], [-3.21, 5.26, 36.13], [-13.15, 1.03, 35.82], [-5.52, 1.16, 35.82], [-13.55, 3.77, 35.24], [-5.91, 3.87, 35.25], [-8.65, 3.73, 35.19], [-1.02, 3.91, 35.18], [-8.06, 1.07, 34.81], [-0.42, 1.12, 34.81], [-10.89, 5.18, 34.68], [-3.26, 2.46, 34.68], [-10.34, 2.52, 33.11], [-2.71, 5.13, 33.11], [-13.15, 1.27, 33.04], [-5.52, 0.93, 33.04], [-12.56, 4.05, 32.65], [-4.92, 3.59, 32.66], [-7.64, 3.98, 32.62], [-15.27, 3.68, 32.62], [-8.05, 1.3, 32.01], [-0.41, 0.9, 32.0], [-10.43, 5.37, 31.47], [-2.8, 2.28, 31.46], [-13.63, 5.23, 30.29], [-6.0, 2.41, 30.29], [-12.08, 2.64, 30.21], [-4.45, 5.01, 30.22], [-1.54, 5.02, 29.79], [-9.16, 2.64, 29.79], [-15.26, 2.42, 29.72], [-7.61, 5.24, 29.73], [-3.18, 2.28, 28.52], [-10.81, 5.35, 28.53], [-5.56, 0.89, 28.04], [-13.19, 1.3, 28.04], [-5.96, 3.68, 27.39], [-13.58, 3.98, 27.39], [-1.06, 3.62, 27.37], [-8.69, 4.02, 27.37], [-0.45, 0.96, 26.96], [-8.08, 1.24, 26.95], [-3.26, 5.15, 26.89], [-10.91, 2.51, 26.9], [-2.72, 2.47, 25.29], [-10.37, 5.14, 25.31], [-5.58, 1.24, 25.27], [-13.2, 0.98, 25.26], [-4.91, 4.05, 24.85], [-12.61, 3.64, 24.82], [-15.34, 3.96, 24.74], [-7.7, 3.65, 24.76], [-0.41, 1.27, 24.13], [-8.07, 0.88, 24.12], [-2.84, 5.38, 23.48], [-10.51, 2.26, 23.62], [-5.97, 5.2, 22.53], [-13.69, 2.56, 22.36], [-4.5, 2.57, 22.62], [-12.19, 5.38, 22.68], [-9.32, 4.89, 22.16], [-1.61, 2.66, 22.15], [-7.62, 2.2, 21.69], [-15.28, 5.26, 21.79]], "largest_force_eV_per_A": 0.046}, "notes_on_the_results": {"warnings": ["The joined cell has rearranged, moving an atom of O in Ti₂O₃ by 1.4 Å, and another search could end elsewhere."]}, "run_times": ["structure search with the learned potential PET-MAD and D3 (184 atoms): 387 s on 16 vCPUs (AMD EPYC).", "r²SCAN+rVV10 relaxation of a slab in our DFT code, 7 runs (64 to 184 atoms): 94 to 1,653 s each on 16 vCPUs (AMD EPYC).", "r²SCAN+rVV10 single point of a slab in our DFT code, 7 runs (64 to 184 atoms): 46 to 393 s each on 16 vCPUs (AMD EPYC, Intel Xeon)."]}